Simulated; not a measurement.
{"formula": "CsW3Br3Cl4", "space_group": "P-31c", "property": "electronic permittivity and Born charges", "method": {"name": "HSE06 perturbation theory, with the ions held, on the structure from r²SCAN+U+rVV10 (U = 3 eV on W)", "program": "dft", "known_error": "In our tests of HSE06 on 19 crystals without moments, the electronic permittivity was typically 2% from the measured one, and at worst 35% too low."}, "notes": ["The indices and the reflectance, at normal incidence, hold well below the gap and above the vibrations, and the polarisability is by Clausius and Mossotti's relation. A single permittivity is a mean over directions, and the single index and the reflectance follow from the mean electronic permittivity. The principal indices are listed lowest first, and the birefringence is their spread.", "Tensors have x along a and y in the plane of a and b, and a Born tensor is that of the atom at its site's listed position, with a row for each direction of the field. An element's sites are numbered in the structure's order.", "The structure's stability wasn't tested in HSE06.", "The values leave out spin–orbit coupling.", "The remaining notes are on the crystal's structure and ground state.", "A U works against bonds between atoms of Mo or W, and favours moments in their place. There are such bonds in this crystal, whose energy above the hull may therefore be much too high, unless the competing phases have them too.", "In our tests on five chlorides and bromides, the gap in r²SCAN with a U was up to 1.5 eV too narrow.", "With spin–orbit coupling a gap in r²SCAN+U+rVV10 is usually too narrow, so it needn't be nearer the real one than the gap without."], "caution": "Some of these results are doubtful; see the notes after them.", "values": {"electronic_permittivity": 3.65, "refractive_index": 1.91, "principal_refractive_indices": [1.908, 1.908, 1.913], "birefringence": 0.005, "reflectance_below_the_gap": 0.098, "electronic_polarisability_Å3_per_formula_unit": 35.9, "electronic_permittivity_tensor": [[3.64, 0, 0], [0, 3.64, 0], [0, 0, 3.66]], "born_charges_e": [{"site": "Cs1", "mean": 1.47, "tensor": [[1.64, -0.22, 0], [0.22, 1.64, 0], [0, 0, 1.14]]}, {"site": "Cs2", "mean": 1.46, "tensor": [[1.6, 0, 0], [0, 1.6, 0], [0, 0, 1.19]]}, {"site": "W", "mean": 1.33, "tensor": [[1.28, 0.3, 0.18], [0.32, 1.33, 0.32], [0.21, 0.34, 1.36]]}, {"site": "Br", "mean": -1.1, "tensor": [[-1.72, -0.07, 0.74], [-0.13, -0.56, -0.05], [0.85, -0.06, -1.01]]}, {"site": "Cl1", "mean": -0.49, "tensor": [[-0.17, -0.02, 0], [0.02, -0.17, 0], [0, 0, -1.14]]}, {"site": "Cl2", "mean": -0.55, "tensor": [[-0.51, -0.34, 0.09], [-0.3, -0.78, 0.16], [0.13, 0.24, -0.36]]}]}, "structure": {"cell": {"a": 10.037, "c": 14.723}, "sites": [["Cs", "2b", 0, 0, 0], ["Cs", "2c", "1/3", "2/3", 0.25], ["W", "12i", 0.1824, 0.517, 0.6778], ["Br", "12i", 0.0426, 0.3522, 0.0836], ["Cl", "4f", "1/3", "2/3", 0.5421], ["Cl", "12i", 0.0454, 0.3734, 0.8212]], "relaxed_in": "r²SCAN+U+rVV10 (U = 3 eV on W)", "starting_structure": "a measured one from the Crystallography Open Database"}, "ground_state": {"method": "r²SCAN+U+rVV10", "program": "dft", "energy_above_hull_meV_per_atom": 239, "magnetic_order": "none"}, "notes_on_the_results": {"notes": ["Those differ slightly, which adds to the error of any difference between the runs, and can by itself fail a check.", "The field's k-mesh was a little too coarse. So HSE06's response is corrected by two thirds of the change that r²SCAN shows from that mesh to a converged one, since HSE06's electronic permittivity changed by about that share in our tests. Uncorrected, the mean electronic permittivity is 3.63.", "The remaining notes are on the crystal's structure and ground state.", "The crystal's relaxation began in space group P31c with 44 atoms in the primitive cell, and ended within 0.03 Å of the higher symmetry of space group P-31c.", "The lowest calculated mixture of competing phases rests on the fitted energy of W, with which that metal's compounds are usually off by 0.1 eV for each of its atoms, and seldom by over 0.3. Alloys and other metal-rich compounds of W are left out in r²SCAN+U+rVV10, and one of them might lower the mixture.", "The ground state's band edges weren't searched for again with spin–orbit coupling, so its gap with that may be too wide."]}, "run_times": {"this_property": ["HSE06 single point (44 atoms, 4 k-points): 56 s on 16 vCPUs (Intel Xeon).", "HSE06 DFPT permittivity and Born charges with their ground state (44 atoms, 4 k-points): 31 min on 32 vCPUs (Intel Xeon).", "r²SCAN DFPT permittivity and Born charges with their ground state (44 atoms, 4 k-points): 5.6 min on 16 vCPUs (Intel Xeon).", "r²SCAN DFPT permittivity and Born charges with their ground state (44 atoms, 12 k-points, further k-points of its own for the field's response): 2.1 min on 16 vCPUs (Intel Xeon).", "Together these used 19 vCPU-hours."]}}